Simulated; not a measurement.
{"formula": "Cs3Al2Sb3", "space_group": "P2_1/m", "property": "point defect", "of": {"defect": "Gd on Cs's site", "site": ["Cs", "2e", 0.9632, 0.25, 0.5973]}, "method": {"name": "r²SCAN+rVV10 supercell at one k-point, searched from several starting structures in PBEsol, corrected for its size, and set against HSE06's band edges, with the 4f electrons of Gd held in the core, as many as Gd³⁺ has, but put in the valence for a final correction to the energy", "program": "VASP 6.6.1, with our DFT code for the band edges and the permittivity, and pydefect 0.10.1 for the correction", "known_error": "This sort of defect wasn't checked systematically, but donors' levels deeper than 0.1 eV were 0.4 eV from measured ones on average, and anion vacancies' 0.6 eV; any level at which the 4f shell of Gd gains or loses an electron is missing, and so is any charge that needs one; formation energies were 0.5 eV off for Schottky and Frenkel pairs, nearly all in halides, and a like calculation of neutral oxygen vacancies was 0.8 eV off. The correction for Gd's 4f electrons hasn't been checked against measurement."}, "notes": ["Charges from +2 to −2 were calculated, in a supercell of 48 atoms whose images lie 10.7 Å apart. There, at one mean-value k-point, away from Γ, VASP relaxed 21 defect structures with PBEsol, and then, with r²SCAN+rVV10, the best at each charge that the defect held. A relaxation stops, often at its first step in the second functional, once it is predicted to gain under 4 meV more in the first or 8 meV in the second, and that gain is counted. One that runs out of steps may have up to 50 meV left. The size correction (after Kumagai and Oba) uses a static permittivity of 9.7 to 15.3 by axis. Of three sites it is on the one that is lowest at a charge of +2, by 0.51 and 0.90 eV in PBEsol. Its other charges were started only there, and on another site its levels may differ.", "The remaining notes are on the crystal's structure and ground state.", "Without spin–orbit coupling, a narrow gap in r²SCAN+rVV10 of a compound of Sb, Te, Hg or Tl can be too wide as well as too narrow."], "structure": {"cell": {"a": 8.562, "b": 6.374, "c": 11.609, "beta": 109.52}, "sites": [["Cs", "2e", 0.0352, 0.25, 0.1455], ["Cs", "2e", 0.3499, 0.25, 0.9416], ["Cs", "2e", 0.9632, 0.25, 0.5973], ["Al", "4f", 0.4886, 0.4992, 0.3476], ["Sb", "2e", 0.3171, 0.25, 0.4629], ["Sb", "2e", 0.6812, 0.25, 0.2682], ["Sb", "2e", 0.718, 0.25, 0.8219]], "relaxed_in": "r²SCAN+rVV10", "starting_structure": "a guess, made by putting other elements into another crystal's structure, and relaxing or resizing it with learned potentials"}, "values": {"host_band_gap_eV": 1.26, "stable_charges": [2, 1, 0], "transition_levels": [{"charges": "+2/+1", "above_valence_band_eV": 0.48, "below_conduction_band_eV": 0.78}, {"charges": "+1/0", "above_valence_band_eV": 0.8, "below_conduction_band_eV": 0.46}], "formation_energy_with_fermi_level_at_valence_band_top_eV": {"+2": 0.61, "+1": 1.09, "0": 1.89, "-1": null, "-2": null}, "formation_energy_with_fermi_level_in_mid_gap_eV": 1.72, "growth_for_these_energies": {"favours_the_defect": "most", "chemical_potentials_from_elements_at_0_K_eV": {"Gd": -1.83, "Cs": -0.65}, "in_equilibrium_with": ["elemental Al", "solid GdSb from the Materials Project"]}, "unpaired_electrons_outside_4f_shells": {"+2": 0, "+1": 1, "0": 0}, "capture_of_a_carrier": {"charge_before": 2, "captures": "electron", "zero_phonon_line_eV": 0.77, "relaxation_energy_eV": 0.21, "mean_phonon_energy_meV": 16, "huang_rhys_factor": null, "classical_barrier_to_nonradiative_capture_eV": null, "emission_peak_if_radiative_eV": 0.57, "emission_width_at_300_K_eV": 0.25}}, "ground_state": {"method": "r²SCAN+rVV10", "program": "our DFT code", "energy_above_hull_meV_per_atom": 0, "magnetic_order": "none"}, "notes_on_the_results": {"notes": ["Aligned by the mean electrostatic potential, HSE06's valence-band top lies 0.21 eV below r²SCAN+rVV10's, and its conduction-band bottom 0.07 eV above r²SCAN+rVV10's, whose gap is 0.98 eV with the supercell's settings. These values leave out spin–orbit coupling, which narrows the ground state's gap by 0.02 eV. Unless it is said below, a deep level stays put while those edges move, so its depth changes by that edge's shift.", "No negative state was found to be stable in the gap (though the crossing (0/−1) lies only 0.20 eV inside the conduction band).", "At a charge of +2, it has 5 Sb at 3.08 to 3.25 Å and 4 Al at 3.16 to 3.19 Å, where Cs had 7 Sb at 3.78 to 4.32 Å, 5 Cs at 4.08 to 4.36 Å and 4 Al at 4.42 Å (of which 5 Cs are now 4.66 to 5.45 Å away and 3 Sb are now 5.38 to 5.83 Å away), and lies 1.9 Å off the site. At a charge of +1, with one unpaired electron, it has 5 Sb at 3.04 to 3.19 Å and 4 Al at 3.08 to 3.12 Å, where Cs had 7 Sb at 3.78 to 4.32 Å, 5 Cs at 4.08 to 4.36 Å and 4 Al at 4.42 Å (of which 5 Cs are now 4.68 to 5.73 Å away and 3 Sb are now 5.65 to 6.02 Å away), and lies 2.1 Å off the site. At a charge of 0, it has 5 Sb at 2.92 to 3.28 Å and 4 Al at 3.01 to 3.07 Å, where Cs had 7 Sb at 3.78 to 4.32 Å, 5 Cs at 4.08 to 4.36 Å and 4 Al at 4.42 Å (of which 5 Cs are now 4.71 to 5.84 Å away and 3 Sb are now 5.59 to 6.12 Å away), and lies 2.2 Å off the site.", "At a charge of +2 the defect can capture an electron from the conduction-band bottom, which frees 0.77 eV. The atoms then move, by 4.9 amu^½ Å in mass-weighted distance, and give 0.21 eV to phonons, so the emission peaks at 0.57 eV. Of that relaxation, 0.08 eV is the correction for the cell's size, mostly for the ions' polarisation beyond it. The motion and its forces are only those within the cell. By the forces that set off that motion, the phonons' mean energy is 16 meV. That makes the band 0.14 eV wide at half its height in the cold, and 0.25 eV at 300 K. The classical barrier to capture and the Huang–Rhys factor are too sensitive to the small forces that were left on the initial structure to be given. Any error in HSE06's gap passes into these energies. Stiff modes rule the phonons' mean energy, so a Huang–Rhys factor made from it would be a lower bound. This isn't the light of a transition within Gd's own d or f shells, which wasn't calculated. In our tests in GaN, this method's emission peaks were 0.15 to 0.9 eV too low.", "The 4f electrons of Gd are held in the core, so any band edge, level or trapping that they would bring is left out. But the competing phases have those electrons in the valence. So VASP repeated the finished supercell that way at charges of +2, +1 and 0, with the atoms held and seven more unpaired electrons, and likewise the ferromagnetic metal. That moved the formation energy by +0.09 eV at +2, +0.07 eV at +1 and +0.08 eV at 0, which the energies and levels here include. The change wasn't calculated at charges of −1 and −2, where Gd's share of the defect's electrons, or of their spin, may differ. An energy or a crossing that is quoted there borrows another charge's change. That matters most where Gd has an unpaired electron, which may gain a few tenths of an eV by aligning with the 4f spin. Each charge's spin and structure were chosen with the 4f electrons still in the core.", "With the Fermi level at the valence-band top, the formation energy is roughly 3.35 eV at a charge of −1 and roughly 5.16 eV at −2. By these runs those charges are never stable, and in a larger cell the defect may not keep them.", "At a charge of −1 and −2, where it isn't stable, the last carriers may be the band's own, which only so small a cell holds near the defect. At a charge of +1 and 0 it has moved so far that it is really an interstitial beside a vacancy. Only the nearest neighbours are listed, so longer bonds may be left out."]}, "run_times": {"this_property": ["Our DFT code, r²SCAN single point (16 atoms, 18 k-points): 5 s on 4 vCPUs (AMD EPYC).", "Our DFT code, r²SCAN single point (16 atoms, 72 k-points): 6 s on 16 vCPUs (AMD EPYC).", "Our DFT code, r²SCAN single point with band energies, 2 runs (16 atoms, 18 k-points): 6 s (bands at 27 k-points) and 8 s (bands at 56 k-points) on 16 vCPUs (AMD EPYC).", "Our DFT code, r²SCAN single point with band energies (16 atoms, 36 k-points, bands at 4 k-points): 10 s on 4 vCPUs (AMD EPYC).", "Our DFT code, HSE06 single point with band energies (16 atoms, 24 k-points, bands at 4 k-points): 1.8 min on 32 vCPUs (AMD EPYC).", "Our DFT code, r²SCAN DFPT Γ-point phonons, permittivity and Born charges with their ground state (16 atoms, 36 k-points, further k-points of its own for the field's response): 71 s on 16 vCPUs (AMD EPYC).", "pydefect, finite-size charge corrections, 23 runs: 1 to 3 s each on 4 vCPUs, summing to 42 s.", "Its runs, timed or not, include those on the perfect crystal, and any on an element, but not those behind its hull of competing phases."]}}